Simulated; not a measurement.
{"formula": "Fe2Al13", "space_group": "P-1", "property": "electric field gradients and quadrupole couplings", "method": {"name": "r²SCAN", "program": "dft", "known_error": "In our tests on 74 crystals, none a known magnet or with a U, 83 quadrupole couplings lay typically 10% from the measured ones, but small ones can be far off, and in four salts with nearly degenerate d orbitals Fe's Mössbauer splittings were mostly 1.6 to 3 times too large."}, "notes": ["The gradients are for atoms at rest. Vzz is the tensor's principal value of largest size. A coupling is the size of eQVzz/h, for the isotope's tabulated quadrupole moment Q (Stone, IAEA, INDC(NDS)-0833, 2021). A site's number counts its element's sites in the structure's order.", "The gradients are those of the magnetic state, whose order, uneven filling of the orbitals or slight distortion can give a site a gradient or an asymmetry that the structure's symmetry forbids. Where it makes a site's atoms differ, the largest is given. An NQR line leaves out the hyperfine field of that order, which would split it.", "The remaining notes are on the crystal's structure and ground state.", "r²SCAN puts the magnetic metals Cr, Fe and Co too low in energy beside many of their compounds, so one that has been made can seem unstable, most of all where that element is among its competing phases.", "r²SCAN can give a metal moments that are too large, or that the real one lacks, and can choose the wrong order."], "caution": "Some of these results are doubtful; see the notes after them.", "values": {"sites": {"Fe": {"Vzz_1e21_V_per_m2": 3.15, "asymmetry": 0.36}, "Al1": {"Vzz_1e21_V_per_m2": 1.03, "asymmetry": 0.56, "Vzz_axis": "at 87° to its shortest bond (to Al)", "isotope": "27Al", "quadrupole_coupling_size_MHz": 3.66, "highest_NQR_line_MHz": 1.04}, "Al2": {"Vzz_1e21_V_per_m2": 1.27, "asymmetry": 0.21, "Vzz_axis": "at 88° to its shortest bond (to Fe)", "isotope": "27Al", "quadrupole_coupling_size_MHz": 4.49, "highest_NQR_line_MHz": 1.34}, "Al3": {"Vzz_1e21_V_per_m2": 0.54, "asymmetry": 0.17, "Vzz_axis": "at 65° to its shortest bond (to Al)", "isotope": "27Al", "quadrupole_coupling_size_MHz": 1.9, "highest_NQR_line_MHz": 0.567}, "Al4": {"Vzz_1e21_V_per_m2": 0.56, "asymmetry": 0.8, "Vzz_axis": "at 77° to its shortest bond (to Al)", "isotope": "27Al", "quadrupole_coupling_size_MHz": 1.99, "highest_NQR_line_MHz": 0.543}, "Al5": {"Vzz_1e21_V_per_m2": -0.87, "asymmetry": 0.73, "Vzz_axis": "towards a neighbouring Al", "isotope": "27Al", "quadrupole_coupling_size_MHz": 3.1, "highest_NQR_line_MHz": 0.857}, "Al6": {"Vzz_1e21_V_per_m2": 1.14, "asymmetry": 0.85, "Vzz_axis": "at 62° to its shortest bond (to Al)", "isotope": "27Al", "quadrupole_coupling_size_MHz": 4.03, "highest_NQR_line_MHz": 1.09}, "Al7": {"Vzz_1e21_V_per_m2": -0.61, "asymmetry": 0.92, "Vzz_axis": "at 36° to its shortest bond (to Fe)", "isotope": "27Al", "quadrupole_coupling_size_MHz": 2.16, "highest_NQR_line_MHz": 0.58}}}, "structure": {"cell": {"a": 4.748, "b": 6.188, "c": 8.288, "alpha": 72.24, "beta": 74.53, "gamma": 83.44}, "sites": [["Fe", "2i", 0.1377, 0.7765, 0.4666], ["Al", "1a", 0, 0, 0], ["Al", "2i", 0.0504, 0.4066, 0.7252], ["Al", "2i", 0.2028, 0.1816, 0.2287], ["Al", "2i", 0.2646, 0.6052, 0.9319], ["Al", "2i", 0.3078, 0.0064, 0.6497], ["Al", "2i", 0.4073, 0.3993, 0.4066], ["Al", "2i", 0.4744, 0.7989, 0.1433]], "relaxed_in": "r²SCAN", "starting_structure": "a calculated one from the Alexandria database"}, "ground_state": {"method": "r²SCAN", "program": "dft", "energy_above_hull_meV_per_atom": 80, "magnetic_order": "antiferromagnetic"}, "notes_on_the_results": {"notes": ["By Löwdin's projections, Al1's p orbital along the axis of Vzz holds 0.63 electrons, and the two across it 0.69 each on average; Al2's p orbital along the axis of Vzz holds 0.66 electrons, and the two across it 0.75 each on average; Al6's p orbital along the axis of Vzz holds 0.70 electrons, and the two across it 0.78 each on average. These counts move charge from anions to cations, so they compare only between sites with like neighbours, and to about 0.03 electron. In our tests an imbalance of under 0.2 electron followed the gradient poorly.", "At Fe, a coarser mesh of k-points may change the gradient by up to a quarter, or by 0.04 × 10²¹ V/m² where it is small.", "Where the asymmetry is near 1, Vzz's sign and axis say little."]}, "run_times": {"this_property": ["r²SCAN single point with electric field gradients, 2 runs (30 atoms, spin-polarised): 41 s (140 k-points) and 71 s (270 k-points) on 16 vCPUs (AMD EPYC).", "r²SCAN single point (30 atoms, 216 k-points, spin-polarised): 76 s on 16 vCPUs (AMD EPYC).", "Together these used 50 vCPU-minutes."]}}